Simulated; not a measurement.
{"subject": "Diffusion of one Co adatom on Fe(100)", "series": ["Adatoms on Fe(100), in which the adatom changes", "Co adatoms on metals' bcc (100) faces, in which the substrate's metal changes"], "method": {"RPBE": "Plane-wave PAW in the DFT code, with a cutoff of 420 eV (the middle of a smooth one), 3 × 3 k-points centred on Γ, Gaussian smearing of 0.15 eV extrapolated to zero, and a dipole correction. Spin is collinear, with a free moment. Each site and saddle is converged to 0.03 eV/Å on DFT's own forces, and each saddle's DFT curvature along its path is negative or nearly zero, unless a doubt says otherwise. Forces had an SCF tolerance of 1e-6 eV an atom, which is looser than the default. Each energy had the default, and the program's search for lower electronic states. In a magnetic slab that search keeps the order of the slab's moments.", "r²SCAN+rVV10": "Converged in the same way at its own lattice constant (-0.2%), with a cutoff of 510 eV. Its points began at RPBE's, and it had no search of its own for other sites or paths.", "search": "The learned potential PET-OMat-S v1.0.0, corrected to this case's 44 RPBE points, proposed the structures. From 5 unlike places it found 1 site and traced 1 path between sites, and 2 exchanges with one surface atom, of which DFT followed the lowest if it came within about 0.6 eV of the hops. Every energy here is DFT's, but which sites a saddle joins, and the stability of each point in other directions, rest on that corrected potential.", "left_out": "The energies have no zero-point or thermal part, and no spin–orbit coupling. The cell is neutral, and the surface has no defects but those named."}, "known_errors": ["Against 87 measured barriers on flat faces, mostly of metals, r²SCAN+rVV10's median error is 26% (0.08 eV), more often too high than too low, which misses our mark of 20%. Between cases that share an adatom or a substrate and differ by over 0.1 eV, it has the right order in 169 of 186 pairs, with a mean error of 47% of the mean difference. The measurements have errors too, and those of different laboratories sometimes differ severalfold. On the 67 that all three have, the median errors are 25% in r²SCAN+rVV10, 26% in PBEsol and 19% in RPBE.", "Against 26 measured adsorption energies of metal atoms, nearly all on metals, r²SCAN+rVV10's median error is 26% (0.53 eV; always guessing the measured median gives 15%), and it binds too strongly in 21. That misses our mark of 10%.", "A harder search from other starts, begun on another potential, was made for 24 random cases of this sort. It changed none of 31 barriers by over 0.03 eV, and 2 more had a value in only one of the searches. Rearranged structures are only met by chance, and it met one over 0.1 eV below the usual search's lowest in 1 of those cases. In one its lowest site was 1.6 eV (20%) higher.", "In 15 random cases on flat metals, two more layers with a finer k-mesh and more vacuum changed barriers by a mean of 0.01 eV (2% of their mean size) and at most 0.03 eV, and adsorption energies by a mean of 0.04 eV (1% or less of their mean size) and at most 0.14 eV. In 1 case the larger cell gave no barrier. In one more the two cells' lowest sites were unlike structures, 2.8 eV apart.", "In 11 random cases on flat metals, a wider cell changed barriers by a mean of 0.01 eV (3% of their mean size) and at most 0.07 eV, and adsorption energies by a mean of 0.04 eV (1% of their mean size) and at most 0.11 eV. In one more the two cells' lowest sites were unlike structures, 1.1 eV apart."], "meanings": "An adsorption energy is from the clean slab and the free atom, and is negative where the atom binds. A barrier for hopping is the highest saddle on the lowest route that was found from the adatom's lowest site to a copy of it, less that site's energy. A structure counts as rearranged, and not as a site, if an atom of the slab has left its place, or if the adatom lies over 2 Å below where it would touch the slab from above (by covalent radii). In an exchange the adatom takes a surface atom's place, and that atom becomes the adatom. Its barrier also counts from the lowest site.", "energies_eV": {"barrier for hopping, in the easiest direction": {"RPBE": 1.08, "r²SCAN+rVV10": 1.11}, "barrier for exchange with a surface atom": {"RPBE": 1.002, "r²SCAN+rVV10": 1.152}, "adsorption energy": {"RPBE": -4.158, "r²SCAN+rVV10": -4.429}}, "rates_per_second": {"about": "At 25, 100, 250 and 400 °C, for crossing one copy of that saddle from the site that its barrier counts from, by transition-state theory with no tunnelling or recrossing. Every method takes RPBE's prefactors, which treat the adatom alone, on a held slab, as a quantum harmonic oscillator. The prefactors haven't been checked against measurements, and an error of 0.1 eV in a barrier changes a rate 49-fold at 25 °C and 5.6-fold at 400 °C.", "hopping, in the easiest direction": {"prefactor": "4.5e12, 4.4e12, 4.4e12, 4.4e12 (from vibrations of 4.7, 4.7 and 6.0 THz at the site, and 5.0 and 6.0 THz across the saddle)", "RPBE": "2.5e-6, 1.1e-2, 1.7e2, 3.6e4", "r²SCAN+rVV10": "7.7e-7, 4.5e-3, 8.9e1, 2.1e4"}, "exchange with a surface atom": {"prefactor": "4.5e12, 4.4e12, 4.4e12, 4.4e12 (assumed to be that for hopping in the easiest direction, so these rates may be tenfold off or more)", "RPBE": "5.1e-5, 1.3e-1, 9.8e2, 1.4e5", "r²SCAN+rVV10": "1.5e-7, 1.2e-3, 3.5e1, 1.0e4"}}, "routes_in_RPBE": {"barrier for hopping, in the easiest direction": "Routes of this height span the whole plane. On the corrected potential one of them has 1 move, of 2.9 Å, and advances by (-2.9, 0.0) Å.", "barrier for exchange with a surface atom": "On the corrected potential the Fe atom that is pushed out ends 3.9 Å from where the adatom was."}, "sites_and_saddles_in_RPBE": {"lowest site": {"place": "a fourfold hollow", "nearest_neighbours_A": "4 Fe at 2.37, 1 Fe at 2.78", "height_over_the_clean_slab's_outermost_atom_A": 1.34, "most_displaced_atom_of_the_slab": "Fe, by 0.06 Å", "adatom's_Bader_charge_e": -0.28, "adatom's_Hirshfeld_moment_muB_along_the_top_layer's": 2.09, "change_in_the_work_function_eV": 0.0, "atoms_around_the_adatom_A": "Co 0.00 0.00 0.00; Fe 1.40 -1.40 -1.29; Fe 1.40 1.41 -1.29; Fe -1.41 -1.40 -1.29; Fe -1.41 1.41 -1.29; Fe 0.00 0.00 -2.78; Fe 0.00 -2.86 -2.76; Fe 2.86 0.01 -2.76; Fe -2.86 0.00 -2.76; Fe 0.00 2.86 -2.76"}, "saddle of the hop": {"energy_over_the_lowest_site_eV": 1.08, "place": "a bridge", "nearest_neighbours_A": "2 Fe at 2.21", "height_over_the_clean_slab's_outermost_atom_A": 1.22, "most_displaced_atom_of_the_slab": "Fe, by 0.40 Å", "adatom's_Bader_charge_e": -0.14, "adatom's_Hirshfeld_moment_muB_along_the_top_layer's": 2.13, "change_in_the_work_function_eV": 0.02, "adatom's_rough_share_of_the_motion_along_the_path": 0.96, "atoms_around_the_adatom_A": "Co 0.00 0.00 0.00; Fe -0.01 -1.83 -1.24; Fe -0.01 1.83 -1.24; Fe 1.35 0.00 -2.57; Fe -1.36 0.00 -2.57; Fe 2.70 1.44 -1.17; Fe -2.70 1.44 -1.17; Fe 2.70 -1.44 -1.17; Fe -2.70 -1.44 -1.17"}, "saddle of the exchange": {"energy_over_the_lowest_site_eV": 1.002, "nearest_neighbours_A": "1 Fe at 2.26, 2 Fe at 2.38, 1 Fe at 2.43, 1 Fe at 2.70", "height_over_the_clean_slab's_outermost_atom_A": 0.58, "most_displaced_atom_of_the_slab": "Fe, by 1.37 Å, with its neighbours 1 Fe at 2.35, 2 Fe at 2.42, 1 Co at 2.43, 1 Fe at 2.71 Å", "adatom's_Bader_charge_e": -0.29, "adatom's_Hirshfeld_moment_muB_along_the_top_layer's": 1.9, "change_in_the_work_function_eV": 0.14, "adatom's_rough_share_of_the_motion_along_the_path": 0.51, "atoms_around_the_adatom_A": "Co 0.00 0.00 0.00; Fe 0.57 0.57 -2.11; Fe 2.14 -0.88 -0.52; Fe -0.88 2.14 -0.52; Fe -1.72 -1.71 0.09; Fe 1.87 1.88 -0.53; Fe 0.47 -2.21 -1.86; Fe -2.22 0.47 -1.86; Fe -0.88 -0.87 -3.52; Fe -2.32 -2.32 -2.09; Fe 3.41 0.57 -2.02; Fe 0.57 3.41 -2.02; Fe -0.87 -3.90 -0.53; Fe -3.90 -0.87 -0.53; Fe 1.99 -0.89 -3.48; Fe -0.90 1.99 -3.48"}, "end of the exchange": {"nearest_neighbours_A": "1 Fe at 2.34, 1 Fe at 2.40, 2 Fe at 2.44, 1 Fe at 2.49", "height_over_the_clean_slab's_outermost_atom_A": -0.07, "most_displaced_atom_of_the_slab": "Fe, by 2.36 Å, with its neighbours 1 Co at 2.34, 2 Fe at 2.41, 1 Fe at 2.43, 1 Fe at 2.78 Å", "place": "in the place of the atom that it pushed out", "adatom's_Bader_charge_e": -0.19, "adatom's_Hirshfeld_moment_muB_along_the_top_layer's": 1.84, "change_in_the_work_function_eV": 0.0, "atoms_around_the_adatom_A": "Co 0.00 0.00 0.00; Fe -1.33 1.33 1.41; Fe -1.39 1.39 -1.38; Fe 1.47 1.38 -1.36; Fe -1.38 -1.47 -1.36; Fe 1.47 -1.47 -1.37; Fe 0.04 2.82 0.11; Fe -2.82 -0.04 0.11; Fe 2.85 -0.07 0.07; Fe 0.07 -2.85 0.07; Fe 0.04 -0.04 -2.86; Fe -2.78 2.78 0.11; Fe 0.05 2.82 -2.84; Fe -2.82 -0.05 -2.84; Fe 2.88 2.81 0.05; Fe -2.81 -2.88 0.05; Fe 2.91 -0.04 -2.84; Fe 0.04 -2.91 -2.84; Fe 2.89 -2.89 0.05"}}, "clean_surface": {"work_function_eV": {"RPBE": 3.71, "r²SCAN+rVV10": 3.82}, "top_layer's_d_band_centre_from_the_Fermi_level_eV": {"RPBE": {"Fe": -1.15}}, "largest_Hirshfeld_moment_of_an_atom_muB": {"RPBE": 3.12, "r²SCAN+rVV10": 3.29}}, "free_atom": {"moment_muB": {"RPBE": 3.0, "r²SCAN+rVV10": 3.0}}, "run_times": ["r²SCAN+rVV10 relaxation of a bulk metal in the DFT code (1 atoms): 10 s on 8 vCPUs (AMD EPYC).", "r²SCAN+rVV10 relaxation of a clean slab (96 atoms): 678 s on 16 vCPUs (AMD EPYC).", "RPBE relaxation of a bulk metal in the DFT code (1 atoms): 7 s on 8 vCPUs (AMD EPYC).", "RPBE relaxation of a clean slab, 2 runs (96 atoms): 72 to 321 s each on 16 vCPUs (AMD EPYC).", "search for sites and paths on the learned potential PET-OMat-S v1.0.0 (97 atoms): 324 s on 8 vCPUs (AMD EPYC).", "RPBE single points that steer the search in the DFT code, 4 runs (97 atoms): 127 to 311 s each on 16 vCPUs (AMD EPYC 9755, Intel Xeon 6975P-C).", "search for sites and paths on the learned potential PET-OMat-S v1.0.0, corrected to the DFT points so far, 5 runs (97 atoms): 142 to 235 s each on 8 vCPUs (AMD EPYC, Intel Xeon).", "RPBE points that settle a minimum, and its search for lower states, in the DFT code, 4 runs (97 atoms): 705 to 1,665 s each on 16 vCPUs (Intel Xeon).", "RPBE points that settle a saddle, and its search for lower states, in the DFT code, 2 runs (97 atoms): 675 to 993 s each on 16 vCPUs (Intel Xeon).", "RPBE single point of a clean slab, with the search for lower states, in the DFT code (96 atoms): 370 s on 16 vCPUs (AMD EPYC).", "RPBE states of a free atom in the DFT code (1 atoms): 30 s on 8 vCPUs (AMD EPYC).", "RPBE single points for the adatom's vibrations in the DFT code, 2 runs (97 atoms): 1,029 to 1,234 s each on 16 vCPUs (AMD EPYC 9755).", "r²SCAN+rVV10 single point of a clean slab, with the search for lower states, in the DFT code (96 atoms): 722 s on 16 vCPUs (AMD EPYC).", "r²SCAN+rVV10 states of a free atom in the DFT code (1 atoms): 152 s on 8 vCPUs (AMD EPYC).", "r²SCAN+rVV10 points that settle a minimum, and its search for lower states, in the DFT code (97 atoms): 2,142 s on 32 vCPUs (Intel Xeon).", "r²SCAN+rVV10 points that settle a saddle, and its search for lower states, in the DFT code, 2 runs (97 atoms): 2,889 to 4,624 s each on 32 vCPUs (Intel Xeon)."]}